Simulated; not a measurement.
{"formula": "Ca7Sn2GeN2", "space_group": "Cmmm", "property": "Bader charges", "method": {"name": "r²SCAN, with Bader's analysis of the density", "program": "our DFT code", "known_error": "In our tests on over 100 crystals, our DFT code's and VASP's mean charges of an element differed by 0.01 e in the median, and by about 0.3 e at most, in perchlorates, where our DFT code's match a calculation with all the electrons."}, "notes": ["A Bader charge is not an oxidation state: in a salt it's usually smaller, and in an alloy it also counts how the atoms share the space.", "Our own script averages the atoms' charges, and gives any maximum of the density on a bond between two like atoms of a non-metal or metalloid to those atoms.", "Electrons between the atoms, as in an electride, count as an atom's unless the density has a maximum there.", "The values leave out spin–orbit coupling."], "structure": {"cell": {"a": 4.789, "b": 23.941, "c": 4.895}, "sites": [["Ca", "2a", 0, 0, 0], ["Ca", "4i", 0, 0.1967, 0], ["Ca", "4i", 0, 0.4052, 0], ["Ca", "4j", 0, 0.091, 0.5], ["Sn", "4j", 0, 0.2917, 0.5], ["Ge", "2c", 0.5, 0, 0.5], ["N", "4i", 0, 0.1018, 0]], "relaxed_in": "r²SCAN", "starting_structure": "a calculated one from the Open Quantum Materials Database"}, "values": {"mean_charges_e": {"Ca": 1.35, "Sn": -1.41, "Ge": -2.53, "N": -2.05}, "mean_basin_volumes_Å3": {"Ca": 14.7, "Sn": 44.9, "Ge": 48.0, "N": 20.0}}, "ground_state": {"method": "r²SCAN", "program": "our DFT code", "energy_above_hull_meV_per_atom": 0, "magnetic_order": "none"}, "run_times": {"this_property": ["Our DFT code, r²SCAN single point with Bader charges (12 atoms, 384 k-points): 15 s on 16 vCPUs (AMD EPYC)."]}}